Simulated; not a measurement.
{"formula": "La6PtSe2S3", "space_group": "C2/m", "property": "orbital make-up of the electronic states", "method": {"name": "r²SCAN+rVV10, with Löwdin's projections of the states", "program": "our DFT code", "known_error": "In our tests on 61 crystals, our DFT code and VASP agreed within 0.05 eV on a centre and 1 point on a share nine times in ten, but another choice of orbitals often changes a share by 10 to 60% of itself, and typically moves a centre by 0.1 eV, or by 0.3 for an early metal's d and 0.7 for a metal's p."}, "notes": ["Our DFT code projects the states on free atoms' orbitals, made orthogonal by Löwdin's method, and our own script averages over energy, so counts and shares are approximate.", "A shell's centre is the mean energy of the middle 80% of its filled states, over all its element's atoms, and its marks are the means around their 10% and 90% points. Its count includes its share of the bonds, so a formally empty shell has one too.", "Energies are from the Fermi level, and states are counted down to −12 eV, or −17 for La 5d, Se 4p and S 3p. A shell may have gaps between its marks, so its centre is a mean and needn't be a level. Weight in a distant band can pull a mark far out, and the centre too.", "Densities of states are of both spins, and are converged to about 5%, except beside narrow peaks and in dips. Those at the Fermi level are averaged over about 0.1 eV, so beside a steep edge they take in its tail.", "The rest of the states lies in shells that aren't named, such as most elements' outer s, or in no orbital, as between the atoms. Most metals' empty p shells aren't projected on, so their neighbours' counts and shares take in part of that weight.", "The d shell of La is wide enough to take in part of the neighbours' states, so its weight in the filled states and at the Fermi level can be too high.", "The f shell of La is empty in the free atom, so its count is mixed in from other states, and its weight in the filled states and at the Fermi level depends much on the projection.", "These states are calculated without spin–orbit coupling, which would split Pt 5d and Se 4p."], "values": {"filled_shells": {"La 5d": {"electrons_per_atom": 2.1, "centre_eV": null, "lower_mark_eV": null, "upper_mark_eV": -0.3}, "La 4f": {"electrons_per_atom": 0.2, "centre_eV": -2.71, "lower_mark_eV": -4.7, "upper_mark_eV": -0.2}, "Pt 5d": {"electrons_per_atom": 8.9, "centre_eV": -3.61, "lower_mark_eV": -4.3, "upper_mark_eV": -3.3}, "Se 4p": {"electrons_per_atom": 4.4, "centre_eV": -4.24, "lower_mark_eV": -5.2, "upper_mark_eV": -3.5}, "S 3p": {"electrons_per_atom": 4.5, "centre_eV": -4.57, "lower_mark_eV": -5.3, "upper_mark_eV": -3.6}}, "states_at_the_fermi_level_per_eV_per_atom": 0.47, "mean_states_per_eV_per_atom_in_ranges_from_the_fermi_level": {"−1.5 to 0 eV": 0.33, "−0.3 to 0 eV": 0.5, "0 to 0.3 eV": 0.61, "0 to 1.5 eV": 0.92}, "shares_at_the_fermi_level_percent": {"La 5d": 71, "La 4f": 12, "S 3p": 3, "Pt 5d": 2, "Se 4p": 2, "the rest": 10}, "states_at_the_fermi_level_per_eV_per_atom_of_its_element": {"La 5d": 0.66, "La 4f": 0.11, "Pt 5d": 0.11, "Se 4p": 0.05, "S 3p": 0.059}}, "structure": {"cell": {"a": 18.565, "b": 4.177, "c": 8.477, "beta": 102.93}, "sites": [["La", "4i", 0.1635, 0, 0.5922], ["La", "4i", 0.1706, 0, 0.0772], ["La", "4i", 0.4983, 0, 0.2402], ["Pt", "2a", 0, 0, 0], ["Se", "4i", 0.3321, 0, 0.6635], ["S", "2c", 0, 0, 0.5], ["S", "4i", 0.3335, 0, 0.1672]], "relaxed_in": "r²SCAN+rVV10", "starting_structure": "a calculated one from the Alexandria database"}, "ground_state": {"method": "r²SCAN+rVV10", "program": "our DFT code", "energy_above_hull_meV_per_atom": 29, "magnetic_order": "none"}, "notes_on_the_results": {"notes": ["Part of La 5d lies far down, among the s bands, which pull its lower mark down to −8.3 eV, and can pull its centre too, which comes out at −3.11 eV, so neither is given as a value.", "Within 1.5 eV of the Fermi level the density of states, per eV and atom and averaged over about 0.1 eV, is highest (2.37) at the upper end of that range. Unaveraged, it is under 0.002, as in a gap or a very light band, from about −2.97 to −1.42 eV."]}, "run_times": {"this_property": ["Our DFT code, r²SCAN+rVV10 single point with density of states (12 atoms, 405 k-points, 2,048-point k-mesh for the density of states): 1.9 min on 16 vCPUs (AMD EPYC)."]}}